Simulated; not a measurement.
{"material": "amorphous Si₅₁B₃₆Al₁₃ oxide", "nominal_atomic_percent": {"Al": 4.72, "B": 13.07, "O": 63.7, "Si": 18.51}, "how_its_cells_were_made": "The learned potential PET-MAD-S 1.6 cooled 6 melts of about 101 atoms (starting temperature 3800 to 4500 K) at 100 to 120 K/ps, with its pressure corrected to DFT's, to 45% of their starting temperature, and then to 300 K in a few ps. VASP, in r²SCAN+rVV10 without spin, then relaxed each glass's atoms and volume at 0 K. Springs kept the hot anions from pairing. So fast a quench leaves more disorder than a real glass has, and the composition may really crystallise or unmix.", "cell": "Number 6 of 6. One cell's values scatter about the glass's.", "atoms_in_the_cell": {"Al": 5, "B": 13, "O": 65, "Si": 19}, "structure": {"method": "A learned potential's quench, last relaxed in r²SCAN+rVV10 by our DFT code.", "cubic_cell_side_angstrom": 11.068, "positions_angstrom": {"Al": [[10.8, 6.21, 9.49], [4.07, 7.3, 0.85], [8.73, 7.42, 3.84], [9.95, 9.21, 8.6], [2.89, 10.3, 0.98]], "B": [[1.27, 10.25, 9.01], [7.85, 0.39, 1.04], [0.65, 3.36, 9.21], [6.77, 7.27, 1.86], [7.12, 1.41, 5.94], [8.36, 6.96, 9.54], [1.04, 1.34, 7.62], [7.83, 10.85, 9.75], [4.9, 1.89, 1.76], [8.14, 3.62, 6.47], [4.74, 3.69, 8.44], [9.2, 10.07, 4.58], [0.1, 6.22, 2.99]], "O": [[2.22, 3.31, 1.4], [3.52, 4.65, 3.29], [5.13, 9.05, 8.72], [0.39, 6.74, 10.99], [0.65, 7.38, 2.43], [3.34, 0.49, 4.65], [7.33, 0.07, 2.26], [2.87, 6.46, 6.64], [4.33, 0.7, 2.07], [4.12, 4.29, 7.38], [8.79, 5.78, 10.16], [2.54, 9.82, 8.83], [2.51, 8.4, 0.69], [11.02, 4.45, 9.34], [7.72, 7.95, 2.55], [9.96, 6.23, 3.54], [4.44, 0.48, 8.58], [0.78, 4.82, 6.33], [5.29, 6.56, 7.9], [9.93, 8.87, 4.49], [0.69, 7.35, 5.6], [4.61, 7.02, 10.34], [0.75, 6.72, 8.18], [9.66, 2.31, 3.04], [6.3, 0.68, 6.74], [0.86, 5.04, 2.9], [6.95, 0.76, 9.37], [0.92, 1.13, 3.87], [5.68, 2.74, 8.23], [1.54, 2.73, 9.99], [3.0, 9.83, 2.68], [5.43, 7.55, 1.88], [7.12, 7.44, 9.48], [7.88, 9.85, 4.51], [8.59, 10.21, 8.87], [0.3, 9.51, 9.56], [5.44, 10.26, 3.9], [4.94, 4.72, 1.19], [9.49, 7.52, 9.0], [2.63, 6.06, 1.27], [7.08, 1.25, 4.59], [0.9, 0.49, 8.61], [1.28, 9.91, 5.18], [9.76, 0.22, 4.71], [7.13, 4.35, 5.97], [8.39, 1.64, 0.84], [1.6, 1.17, 6.42], [9.03, 4.15, 1.18], [4.16, 10.19, 10.88], [7.23, 6.18, 1.1], [10.6, 2.64, 5.42], [10.91, 2.33, 0.78], [10.47, 9.32, 6.95], [5.11, 5.92, 5.47], [1.92, 0.67, 0.63], [6.91, 4.02, 10.69], [0.46, 2.69, 7.86], [5.08, 2.23, 0.45], [9.3, 4.2, 6.98], [4.44, 4.08, 9.72], [5.26, 2.71, 2.79], [7.86, 10.55, 0.04], [7.68, 6.74, 5.03], [6.3, 4.98, 3.52], [8.04, 2.27, 6.51]], "Si": [[10.79, 3.68, 6.61], [1.4, 7.25, 1.0], [6.62, 5.57, 5.02], [4.03, 10.82, 3.38], [5.04, 4.31, 2.78], [4.07, 10.14, 9.29], [0.14, 8.85, 5.64], [1.79, 0.36, 5.02], [5.51, 7.53, 9.15], [6.89, 10.92, 3.78], [1.42, 2.18, 0.48], [1.27, 6.34, 6.75], [9.49, 2.62, 1.46], [5.87, 1.14, 8.25], [5.36, 3.75, 11.01], [2.29, 4.7, 2.22], [10.47, 1.6, 4.21], [7.98, 5.03, 0.33], [4.32, 5.82, 6.86]]}}, "density": {"method": "The volume that VASP's r²SCAN+rVV10 gave after the learned potential's quench.", "known_error": "It was 4% from the measured density (root mean square) in 45 oxide glasses and dense films.", "g_per_cm3": 2.26}, "thermal_conductivity": {"method": "Calculated by the harmonic theory of Allen and Feldman, in r²SCAN+rVV10 without spin, by our plane-wave PAW DFT code. That relaxed the cell's atoms again at its volume, to 0.003 eV/Å, and found its force constants by perturbation theory, at 500 eV and Γ. They were interpolated to 4×4×4 wavevectors, with the long-ranged forces of the Born charges. A mode's diffusivity sums its couplings to the others by the heat flux, and we gave that sum's delta function a Gaussian's standard deviation of 1.6 meV, which is four spacings of the lower half of the modes. The modes have Bose–Einstein statistics, and the structure is frozen at every temperature. Anharmonicity, the long free paths of sound waves, any electrons' heat and a film's interfaces are left out.", "known_error": "It usually reads low, and it failed its check on films. For about 55 bulk oxide glasses at room temperature, it gave a median 0.8 of the measured value, and 0.65 to 1.1 for eight in ten. About a quarter of those were measured as diffusivities, which we multiplied by our own heat capacities. For 19 oxide and nitride films the median was 0.8 too, but that range was 0.5 to 1.6, and it predicted the changes between one laboratory's films no better than assuming none. In–Zn and In–Ga–Zn oxides read 0.45 to 0.75, and no oxide of Hf or Zr could be checked. Other temperatures are nearly unchecked, and the cold values can be much lower still, as Si₃N₄'s was at 100 K.", "at_300_k_w_per_m_k": 0.872, "along_x_y_and_z_at_300_k_w_per_m_k": [1.01, 0.842, 0.758], "by_temperature_w_per_m_k": {"100 K": 0.449, "150 K": 0.614, "200 K": 0.727, "250 K": 0.81, "300 K": 0.872, "400 K": 0.958, "500 K": 1.01, "600 K": 1.05}}, "dielectric_response": {"method": "Perturbation theory in r²SCAN+rVV10 by our DFT code, on a shifted 2×2×2 mesh, with the ions' part from the harmonic modes at Γ. One soft mode can dominate that part in a cell.", "known_error": "These weren't themselves checked against measurements. In 356 oxide cells both constants were a median 2% above those of a method in VASP, whose static constant erred by about 25% against measured oxides. That one was 1.6 to 1.8 times too high for five of nine films with much La or Zr, and only 0.4 to 0.6 of the four highest measured constants, those of Nb₂O₅, SrTa₂O₆, LaLuO₃ and a bismuth borate.", "electronic_dielectric_constant": 2.26, "static_dielectric_constant": 4.71, "mean_born_charges_e": {"Al": 2.84, "B": 2.21, "O": -1.61, "Si": 3.26}}, "run_times": ["r²SCAN+rVV10 relaxation, perturbation theory with a field and Allen–Feldman sums in our DFT code (102 atoms): 379 s on 16 vCPUs (AMD EPYC)."]}